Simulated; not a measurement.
{"formula": "CrSb2", "space_group": "Pnnm", "property": "relaxed structure and ground state", "method": {"name": "optB88-vdW", "program": "VASP 6.6.1", "in_general": "The crystal is relaxed with density functional theory in VASP, a plane-wave PAW code, using optB88-vdW, a nonlocal van der Waals functional, with spin. DFT starts from a learned potential's guess (PET-MAD or PET-OMat) where that lies near the starting structure, and from the starting structure too where the guess goes far. A few collinear magnetic orders are tried wherever a moment survives, and the relaxation keeps the starting symmetry unless such an order lowers it. All this is at 0 K, for perfectly ordered crystals, without zero-point energy, spin–orbit coupling or a Hubbard U. VASP gives the energies, forces and stresses, and our own optimiser moves the atoms and the cell, with the stress corrected for the finite cutoff.", "caveats": ["This functional's exchange is a GGA's, which makes a magnetic insulator's gap far too narrow, or closes it. In our test rev-vdW-DF2 gave NiCl₂ 1.0 eV, where HSE06 gave 4.2."]}, "notes": ["This functional's exchange is a GGA's, which makes a magnetic insulator's gap far too narrow, or closes it. In our test rev-vdW-DF2 gave NiCl₂ 1.0 eV, where HSE06 gave 4.2."], "values": {"volume_Å3_per_atom": 23.24, "density_g_per_cm3": 7.04, "formation_energy_eV_per_atom": 0.064, "band_gap_eV": 0.0, "magnetic_order": "antiferromagnetic", "net_spin_moment_μB_per_formula_unit": 0.0, "largest_atomic_spin_moment_μB": 2.63}, "structure": {"cell": {"a": 6.037, "b": 6.916, "c": 3.34}, "sites": [["Cr", "2a", 0, 0, 0], ["Sb", "4g", 0.1826, 0.3631, 0]], "relaxed_in": "optB88-vdW", "starting_structure": "a measured one from the Crystallography Open Database", "before_relaxation": {"space_group": "Pnnm", "cell": {"a": 6.027, "b": 6.874, "c": 3.272}, "sites": [["Cr", "2a", 0, 0, 0], ["Sb", "4g", 0.1764, 0.3638, 0]]}}, "measured": ["Measured at an unlisted temperature: a = 6.027 Å, b = 6.874 Å and c = 3.272 Å (Acta Chemica Scandinavica A 33, 469, 1979; COD 9012573). The relaxed volume is 2.9% larger. In the measured cell, the relaxed fractional coordinates put every atom within 0.04 Å of its measured place."], "notes_on_the_results": {"notes": ["Relaxed CrSb₂: space group Pnnm, 6 atoms in the primitive cell, 23.24 Å³ per atom, 7.04 g/cm³", "Neighbours: Cr has 6 Sb (4 at 2.71 and 2 at 2.74 Å) [octahedron, angles 76 to 104°]. Sb has 3 Cr (2 at 2.71 and 1 at 2.74 Å) and 1 Sb at 2.91 Å. The shortest Cr–Cr distance is 3.34 Å.", "Formation energy: 0.064 eV per atom, from antiferromagnetic bcc Cr (space group Im-3m) and rhombohedral Sb (space group R-3m).", "Magnetism: antiferromagnetic, with no net moment. Spins are opposed in all of the Cr–Cr pairs at 3.34 Å. The spins form alternating (011) layers, 3.0 Å apart. The moments within atomic spheres, whose radii are about 0.4 of each atom's shortest bond and so grow with it, are Cr ±2.63, Sb ±0.04 μB.", "This is the lowest state found from 20 collinear starts. On one structure close to the final one, rougher runs with fewer k-points give the states these energies in meV per Cr, by the share of Cr–Cr pairs that are opposed: this order (all at 3.34 Å, half at 4.88 Å, none at 6.04 Å and all at 6.92 Å), −164; all at 3.34 Å, half at 4.88 Å, all at 6.04 Å and none at 6.92 Å, −160; all at 3.34 Å, half at 4.88 Å, none at 6.04 Å and none at 6.92 Å, −155; half at 3.34 Å, 3/4 at 4.88 Å, half at 6.04 Å and none at 6.92 Å, −65; parallel, 0. With each relaxed and with the full k-points, this state lies 137 meV per Cr below parallel spins. The list leaves out further states, from +48 up.", "This order strains the crystal by up to 0.5% and shifts atoms by up to 0.01 Å, which is averaged out in the structure above.", "Band gap (optB88-vdW): none, or under 0.05 eV, as the valence and conduction bands touch or nearly do. They are at most 0.03 eV apart, and the search goes no further. The density of states at the Fermi level, averaged over about 0.1 eV, is 0.09 per eV per atom."]}, "run_times": {"this_calculation": ["VASP, optB88-vdW single point, 29 runs: from 31 s (6 atoms, 32 k-points, spin-polarised, light settings) to 55 min (12 atoms, 96 k-points, spin-polarised, light settings) on 16 vCPUs, summing to 2.5 h.", "VASP, optB88-vdW single point, 6 runs (24 atoms, spin-polarised): from 8.7 min (48 k-points, light settings) to 27 min (96 k-points) on 32 vCPUs, summing to 96 min.", "The learned potential PET-OMat, finite-difference Hessian to precondition DFT's relaxation, 4 runs: from 8 s (12 atoms) to 10 s (6 atoms) on 4 vCPUs (Intel Xeon), summing to 35 s.", "VASP, optB88-vdW relaxation, 3 runs (spin-polarised): from 5.8 min (6 atoms, 144 k-points, 4 steps) to 31 min (12 atoms, 96 k-points, 5 steps) on 16 vCPUs, summing to 58 min.", "VASP, optB88-vdW relaxation (24 atoms, 24 k-points, spin-polarised, 5 steps): 32 min on 32 vCPUs (AMD EPYC).", "VASP, optB88-vdW single point with band energies (12 atoms, 192 k-points, bands at 213 k-points, spin-polarised): 62 min on 16 vCPUs (AMD EPYC).", "Together these used 140 vCPU-hours."]}}